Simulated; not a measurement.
{"formula": "LiCdBO3", "space_group": "P-6", "property": "Raman spectrum", "method": {"name": "harmonic modes at Γ, from force constants, Born charges and Raman tensors by perturbation theory in r²SCAN, with Placzek's formula for a powder's areas at 532 nm and 300 K, off resonance", "program": "The DFT code, with our own scripts for the modes, their symmetries and their areas", "known_error": "In our tests on 40 insulators, half of 110 measured Raman lines were met within 1.4%, and nine in ten within 7%; the line of largest area was the one that is measured strongest in 8 of 10 crystals (whose spectra we took from memory), and no efficiency was set against a measured one."}, "notes": ["Strongest means of largest area. Widths aren't calculated, and a narrow line may stand taller.", "Only a few kinds of bond are examined in naming a mode's motion, so it may also stretch others.", "Stability away from Γ wasn't calculated.", "The remaining notes are on the crystal's structure and ground state.", "The gap in r²SCAN is typically 20 to 30% too narrow, by our tests."], "structure": {"cell": {"a": 8.312, "c": 3.255}, "sites": [["Li", "3j", 0.3832, 0.0413, 0], ["Cd", "3k", 0.0302, 0.7027, 0.5], ["B", "1a", 0, 0, 0], ["B", "1c", "1/3", "2/3", 0], ["B", "1f", "2/3", "1/3", 0.5], ["O", "3j", 0.1915, 0.1055, 0], ["O", "3j", 0.2276, 0.4755, 0], ["O", "3k", 0.5402, 0.1446, 0.5]], "relaxed_in": "r²SCAN", "starting_structure": "a measured one from the Crystallography Open Database"}, "values": {"lines_allowed_by_symmetry": 27, "strongest_line_cm-1": 362, "strongest_line_percent_of_area": 58, "strongest_line_efficiency_1e-9_per_cm_per_sr": 97, "total_efficiency_1e-9_per_cm_per_sr": 170, "lines": [{"frequency_cm-1": 49, "symmetry": "E″", "area_percent_of_strongest": null, "kinetic_energy_and_motion": "Cd 79%, O 21%"}, {"frequency_cm-1": 74, "symmetry": "A′", "area_percent_of_strongest": 1, "kinetic_energy_and_motion": "Cd 79%, O 18%"}, {"frequency_cm-1": 98, "symmetry": "A′", "area_percent_of_strongest": "<1", "kinetic_energy_and_motion": "Cd 81%, O 15%"}, {"frequency_cm-1": 106, "symmetry": "E′", "area_percent_of_strongest": 2, "kinetic_energy_and_motion": "Cd 90%"}, {"frequency_cm-1": 131, "symmetry": "E″", "area_percent_of_strongest": 18, "kinetic_energy_and_motion": "O 86%; turns BO₃ groups"}, {"frequency_cm-1": 187, "symmetry": "E″", "area_percent_of_strongest": 10, "kinetic_energy_and_motion": "O 96%; turns BO₃ groups"}, {"frequency_cm-1": 218, "symmetry": "E′", "area_percent_of_strongest": 2, "kinetic_energy_and_motion": "O 47%, Cd 36%; shifts BO₃ groups"}, {"frequency_cm-1": 260, "symmetry": "E″", "area_percent_of_strongest": 1, "kinetic_energy_and_motion": "O 79%, Cd 20%; turns BO₃ groups"}, {"frequency_cm-1": 275, "symmetry": "E′", "area_percent_of_strongest": "<1", "kinetic_energy_and_motion": "O 70%, B 20%; shifts BO₃ groups"}, {"frequency_cm-1": 293, "symmetry": "A′", "area_percent_of_strongest": 11, "kinetic_energy_and_motion": "O 77%, Cd 20%; turns BO₃ groups"}, {"frequency_cm-1": 296, "symmetry": "E′", "area_percent_of_strongest": "<1", "kinetic_energy_and_motion": "O 73%, B 18%; shifts BO₃ groups"}, {"frequency_cm-1": 316, "symmetry": "A′", "area_percent_of_strongest": 1, "kinetic_energy_and_motion": "O 79%, Cd 16%; turns BO₃ groups"}, {"frequency_cm-1": 362, "symmetry": "A′", "area_percent_of_strongest": 100, "kinetic_energy_and_motion": "O 97%; turns BO₃ groups"}, {"frequency_cm-1": 380, "symmetry": "E″", "area_percent_of_strongest": "<1", "kinetic_energy_and_motion": "Li 82%, O 18%"}, {"frequency_cm-1": 452, "symmetry": "E′", "area_percent_of_strongest": "<1", "kinetic_energy_and_motion": "Li 76%, O 22%"}, {"frequency_cm-1": 474, "symmetry": "E′", "area_percent_of_strongest": "<1", "kinetic_energy_and_motion": "Li 85%"}, {"frequency_cm-1": 488, "symmetry": "A′", "area_percent_of_strongest": "<1", "kinetic_energy_and_motion": "Li 90%"}, {"frequency_cm-1": 490, "symmetry": "A′", "area_percent_of_strongest": 2, "kinetic_energy_and_motion": "Li 91%"}, {"frequency_cm-1": 610, "symmetry": "E′", "area_percent_of_strongest": "<1", "kinetic_energy_and_motion": "O 92%; bends BO₃ groups"}, {"frequency_cm-1": 624, "symmetry": "E′", "area_percent_of_strongest": 5, "kinetic_energy_and_motion": "O 89%; bends BO₃ groups"}, {"frequency_cm-1": 636, "symmetry": "E′", "area_percent_of_strongest": "<1", "kinetic_energy_and_motion": "O 82%; bends BO₃ groups"}, {"frequency_cm-1": 914, "symmetry": "A′", "area_percent_of_strongest": 4, "kinetic_energy_and_motion": "O 99%; stretches B–O symmetrically"}, {"frequency_cm-1": 932, "symmetry": "A′", "area_percent_of_strongest": 5, "kinetic_energy_and_motion": "O 98%; stretches B–O symmetrically"}, {"frequency_cm-1": 942, "symmetry": "A′", "area_percent_of_strongest": "<1", "kinetic_energy_and_motion": "O 99%; stretches B–O symmetrically"}, {"frequency_cm-1": 1226, "symmetry": "E′", "area_percent_of_strongest": 2, "kinetic_energy_and_motion": "B 75%, O 25%; stretches B–O antisymmetrically"}, {"frequency_cm-1": 1282, "symmetry": "E′", "area_percent_of_strongest": "<1", "kinetic_energy_and_motion": "B 74%, O 26%; stretches B–O antisymmetrically"}, {"frequency_cm-1": 1325, "symmetry": "E′", "area_percent_of_strongest": 2, "kinetic_energy_and_motion": "B 73%, O 27%; stretches B–O antisymmetrically"}], "optical_modes_by_where_symmetry_allows_them": {"Raman": "10A′ + 5E″", "infrared": "7A″", "Raman and infrared": "12E′"}, "mean_electronic_permittivity": 3.15}, "ground_state": {"method": "r²SCAN", "program": "dft", "energy_above_hull_meV_per_atom": 0, "magnetic_order": "none"}, "notes_on_the_results": {"notes": ["Its lines under 50 cm⁻¹ aren't counted among the strongest, in the shares or in the efficiencies. They lie close to the laser's own line, and their areas go nearly as the inverse square of an unsure frequency. As calculated, and in percent of the strongest line above 50 cm⁻¹, the area is 8 at 49 cm⁻¹.", "In the vibration at 362 cm⁻¹, with the largest move of an atom taken as 0.1 Å, the first-order changes of length include +0.01 to +0.06 Å for Li–O (1.92 to 1.99 Å long, and changing most at 1.92) and −0.09 to −0.02 Å for Cd–O (2.22 to 2.28 Å long, and changing most at 2.22).", "For the three strongest lines above 50 cm⁻¹, the sites with at least 15% of the kinetic energy are: O3 (45%) and O1 (43%) in the A′ line at 362 cm⁻¹; O3 (48%), O2 (20%) and O1 (17%) in the E″ line at 131 cm⁻¹; O2 (72%) and Cd (20%) in the A′ line at 293 cm⁻¹. An element's sites are numbered in the structure's order.", "Polar modes are given at their transverse frequencies, with only the Raman area that is scattered within about 15 cm⁻¹ of those. Their longitudinal and oblique waves scatter at other frequencies, up to 1359 cm⁻¹, and are left out of the lines, the total and the shares."]}, "run_times": {"this_property": ["r²SCAN DFPT Γ-point phonons, permittivity and Born charges with their ground state (18 atoms, 63 k-points, further k-points of its own for the field's response): 1.8 min on 4 vCPUs (Intel Xeon Platinum 8488C).", "r²SCAN DFPT Raman tensors and χ⁽²⁾ with their ground state (18 atoms, 20 k-points, 72-point k-mesh for the density and further k-points of its own for the field's response): 58 s on 16 vCPUs (AMD EPYC).", "Together these used 23 vCPU-minutes."]}}